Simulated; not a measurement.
{"material": "amorphous Ge₂₅Se₃₈Te₃₇", "family": "infrared chalcogenide glasses", "design": {"base": "Se", "second": "Ge", "second_percent": 25, "third": "Te", "third_percent": 37, "fourth": null, "fourth_percent": 0}, "nominal_atomic_percent": {"Ge": 25.0, "Se": 38.0, "Te": 37.0}, "method": "One cell of this glass, which learned potentials quenched from the melt and DFT then relaxed. One cell's values scatter about the glass's. The melts were cooled under a load, which was chosen to bring six trial glasses near their measured densities. So fast a quench leaves more disorder than a real glass has, and the composition may really crystallise or unmix. VASP then calculated the cells in r²SCAN+rVV10 at one k-point, without spin. A cell counts as relaxed if no force is over 0.15 eV/Å. A learned potential proposes how the ions follow a strain or a field, and directions in which it slides are pinned. That can leave one cell's modulus a fifth too high. The moduli are Voigt's averages, an upper bound. Neighbours are counted within 0.4 Å of the sum of their covalent radii but not across four-membered rings, and their means are over the atoms. The mean bond length averages each kind of bond's median. The formation energy is from the elements' crystals and molecules, whose runs had their own cutoff and k-meshes, with no correction. The electrons' responses are plain r²SCAN's. The spectrum is of independent electrons on a finer mesh, with the empty bands raised by HSE06's shift. Tauc's line is fitted where α is 100,000 to 400,000 per cm. The index is at 1550 nm, from that spectrum alone. The index leaves out the defects' absorption, below the Tauc gap or under 0.25 eV in r²SCAN. A nearly gapless cell's index can be a fifth from the others'.", "check_against_measurements": {"summary": "Against measurements on chalcogenide films and glasses, this method's mean error, and its root-mean-square error in a change, were: density 3% low and 4% (32 cases, and 1 with no value); Young's modulus 14% low and 20% (32 cases); index 7% high and 11% (18 cases); dielectric constant κ 4% high and 24% (8 cases, and 2 with no value); Tauc gap 22% low and 29% (27 cases). Over amorphous materials of all sorts, they were 1% high and 2% for 50 bond lengths, and 1% high and 13% for 53 coordination numbers. Between like materials the Tauc gap did no better than predicting no change. There were too few cases to judge dielectric constant κ. No formation energy or thermal conductivity was compared.", "properties": {"density": {"bar": "met", "least_change_taken_as_resolved": "10%"}, "Young's modulus": {"bar": "missed, with an error in a change of 20%, against a bar of 13% and 44% for predicting no change", "least_change_taken_as_resolved": "22%"}, "refractive index": {"bar": "missed, with an error in a change of 11%, against a bar of 3.5% and 22% for predicting no change", "least_change_taken_as_resolved": "13%"}, "mean bond length": {"bar": "missed, with an error in a change of 2.7% among films, against a bar of 2% and 22% for predicting no change", "least_change_taken_as_resolved": "4%"}, "mean coordination number": {"bar": "missed, with an error in a change of 13% (15% among films), against a bar of 10% and 69% for predicting no change", "least_change_taken_as_resolved": "17%"}}, "failed": {"Tauc gap, between like materials": "an error in a change of 29%, against a bar of 9% and 24% for predicting no change"}}, "atoms_in_the_cell": {"Ge": 25, "Se": 38, "Te": 37}, "density_g_per_cm3": 4.765, "youngs_modulus_gpa": 15.012, "mean_coordination": 2.5, "mean_bond_length_angstrom": 2.514, "formation_energy_ev_per_atom": -0.07, "static_dielectric_constant": 13.279, "refractive_index": 3.114, "tauc_gap_ev": 1.031, "bulk_modulus_gpa": 10.545, "shear_modulus_gpa": 5.944, "electronic_dielectric_constant": 8.993, "hse06_gap_between_levels_at_gamma_ev": 1.284, "failures": [], "structure_from_the_learned_potential": {"cubic_cell_side_angstrom": 14.927, "positions_angstrom": {"Ge": [[8.662, 9.564, 11.003], [5.043, 1.922, 9.7], [13.559, 9.489, 14.655], [3.459, 9.527, 0.677], [7.66, 10.616, 7.795], [3.578, 6.486, 2.832], [9.105, 4.633, 1.897], [14.664, 2.538, 13.8], [3.722, 4.322, 8.382], [7.054, 13.701, 5.778], [0.851, 9.326, 7.932], [12.87, 0.475, 4.825], [11.579, 2.903, 14.641], [14.293, 10.582, 6.397], [7.823, 3.989, 10.655], [10.635, 3.49, 5.187], [0.943, 8.565, 11.818], [3.341, 3.29, 0.854], [13.265, 9.74, 2.878], [8.061, 7.25, 9.095], [12.331, 14.818, 8.702], [2.514, 7.14, 6.643], [11.277, 3.464, 8.667], [4.086, 0.029, 14.529], [5.16, 13.519, 8.075]], "Se": [[8.094, 8.373, 7.008], [4.427, 6.508, 7.9], [8.201, 6.674, 1.078], [9.973, 7.571, 10.481], [13.239, 2.122, 8.897], [4.662, 13.637, 5.733], [5.122, 7.919, 3.945], [12.153, 9.267, 12.802], [7.315, 14.563, 7.968], [2.132, 7.678, 1.385], [2.838, 7.119, 12.03], [9.821, 2.403, 7.141], [6.562, 8.5, 10.464], [4.456, 2.303, 13.915], [2.83, 9.48, 6.574], [9.275, 11.261, 9.449], [8.002, 0.263, 4.186], [0.506, 6.992, 7.923], [7.167, 1.675, 10.692], [13.351, 7.833, 1.42], [14.156, 6.962, 11.647], [13.195, 11.385, 1.115], [1.103, 10.275, 10.141], [12.465, 4.983, 5.559], [14.49, 2.195, 5.375], [12.952, 3.961, 12.964], [4.912, 4.947, 1.557], [5.167, 2.669, 7.447], [4.111, 3.868, 10.73], [0.222, 9.727, 4.328], [13.87, 13.918, 3.224], [11.411, 4.668, 1.305], [7.444, 5.048, 8.537], [8.099, 11.566, 5.641], [11.432, 1.929, 3.564], [4.829, 0.044, 1.866], [10.428, 14.689, 10.043], [0.82, 9.96, 13.76]], "Te": [[5.852, 9.331, 1.938], [6.618, 5.243, 12.586], [10.356, 3.768, 11.08], [8.528, 4.78, 4.415], [14.194, 13.203, 9.551], [9.916, 12.748, 13.332], [13.178, 0.913, 0.287], [2.035, 5.497, 4.678], [11.712, 5.886, 7.808], [0.135, 3.271, 2.732], [2.483, 1.578, 2.624], [2.372, 11.698, 1.706], [11.85, 9.734, 6.71], [4.562, 9.285, 13.168], [12.4, 11.949, 12.324], [7.925, 2.43, 1.265], [9.58, 13.564, 3.031], [9.255, 1.993, 13.843], [3.497, 14.762, 9.669], [5.355, 11.084, 8.9], [1.071, 1.147, 12.097], [8.888, 6.519, 13.565], [11.025, 10.113, 4.141], [5.734, 13.487, 13.094], [0.409, 12.973, 6.972], [1.037, 4.458, 0.183], [1.57, 14.216, 14.07], [11.889, 0.07, 12.185], [1.244, 3.539, 8.246], [1.677, 1.33, 6.528], [1.325, 13.719, 4.087], [8.567, 10.276, 13.494], [5.195, 12.287, 2.171], [11.495, 13.912, 6.409], [3.779, 11.757, 12.233], [7.924, 12.809, 0.976], [1.1, 5.147, 11.327]]}}, "structure_relaxed_by_dft": {"cubic_cell_side_angstrom": 14.924, "positions_angstrom": {"Ge": [[8.966, 9.421, 11.052], [5.245, 1.775, 9.598], [13.592, 9.395, 14.604], [3.766, 9.681, 0.785], [7.746, 10.443, 7.936], [3.539, 6.618, 2.867], [8.801, 4.668, 1.974], [14.548, 2.818, 13.727], [3.922, 4.187, 8.274], [6.927, 13.356, 5.824], [1.027, 9.282, 8.03], [12.79, 0.554, 4.793], [11.488, 3.0, 0.016], [14.439, 10.384, 6.407], [7.996, 3.779, 10.631], [10.395, 3.368, 5.053], [1.02, 8.613, 11.876], [3.122, 3.552, 0.672], [13.3, 9.575, 2.862], [8.227, 7.07, 9.177], [12.305, 14.711, 8.697], [2.708, 7.112, 6.712], [11.349, 3.305, 8.485], [3.792, 0.213, 14.43], [5.184, 13.26, 8.315]], "Se": [[8.171, 8.222, 7.109], [4.693, 6.361, 7.771], [8.024, 6.7, 0.997], [10.218, 7.415, 10.465], [13.308, 1.968, 8.71], [4.549, 13.084, 5.997], [5.171, 7.886, 4.067], [12.422, 8.901, 12.616], [7.304, 14.362, 7.939], [2.259, 7.949, 1.368], [2.887, 7.15, 11.977], [9.805, 2.228, 7.056], [6.826, 8.354, 10.647], [4.316, 2.456, 13.847], [2.992, 9.479, 6.661], [9.459, 11.145, 9.503], [7.661, 14.75, 4.044], [0.801, 6.944, 8.182], [7.334, 1.468, 10.652], [13.509, 7.696, 1.356], [14.073, 7.169, 11.914], [13.035, 11.226, 1.108], [1.168, 10.337, 10.196], [12.215, 4.92, 5.219], [14.456, 2.247, 5.165], [12.703, 4.305, 13.33], [4.773, 5.017, 1.572], [5.301, 2.473, 7.316], [4.38, 3.735, 10.599], [0.305, 9.648, 4.26], [13.717, 13.839, 3.26], [11.148, 4.723, 1.618], [7.626, 4.879, 8.537], [8.131, 11.3, 5.723], [11.116, 1.675, 3.501], [4.367, 0.389, 1.833], [10.355, 14.797, 10.005], [0.81, 10.091, 13.77]], "Te": [[5.886, 9.658, 2.351], [6.795, 5.158, 12.476], [10.561, 3.661, 10.944], [8.205, 4.653, 4.5], [14.013, 13.044, 9.779], [9.545, 12.769, 13.604], [13.342, 1.189, 0.414], [1.873, 5.741, 4.659], [11.826, 5.689, 7.608], [0.026, 4.228, 2.306], [1.857, 2.072, 2.387], [2.376, 11.843, 1.289], [11.976, 9.625, 6.752], [4.881, 9.634, 13.323], [12.698, 12.894, 12.304], [7.732, 2.43, 1.331], [9.244, 13.151, 2.855], [9.299, 1.805, 14.068], [3.538, 14.741, 9.724], [5.583, 10.916, 9.378], [0.879, 1.427, 11.889], [9.037, 6.42, 13.6], [11.121, 10.015, 4.191], [5.572, 13.712, 13.102], [0.512, 12.802, 6.92], [1.037, 4.919, 14.591], [1.325, 14.396, 13.754], [11.789, 0.567, 12.024], [1.39, 3.575, 8.182], [1.591, 1.374, 6.42], [1.067, 13.61, 4.342], [9.285, 9.982, 13.571], [4.673, 12.824, 2.52], [11.66, 13.76, 6.377], [3.696, 11.835, 12.258], [7.496, 12.906, 0.615], [1.411, 5.119, 11.419]]}}, "run_times": ["melt and quench on a learned NEP in LAMMPS, and an anneal on PET-MAD-S 1.6, 6 runs (100 atoms): 657 to 1,114 s each on 4 vCPUs (AMD EPYC, Intel Xeon).", "r²SCAN+rVV10 relaxation in VASP, 6 runs (100 atoms): 599 to 1,266 s each on 16 vCPUs (AMD EPYC).", "r²SCAN response to a field in VASP, 4 runs (100 atoms): 1,834 to 4,206 s each on 16 vCPUs (AMD EPYC).", "r²SCAN+rVV10 force constants in VASP, 4 runs (100 atoms): 787 to 1,098 s each on 16 vCPUs (AMD EPYC, Intel Xeon).", "r²SCAN+rVV10 elastic constants in VASP, 6 runs (100 atoms): 796 to 1,374 s each on 16 vCPUs (AMD EPYC).", "HSE06 levels in VASP, 4 runs (100 atoms): 182 to 254 s each on 16 vCPUs (AMD EPYC, Intel Xeon).", "r²SCAN optical spectrum in VASP, 4 runs (100 atoms): 488 to 933 s each on 16 vCPUs (AMD EPYC)."]}